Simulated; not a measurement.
{"material": "amorphous Ti₀.₈Hf₀.₂O₂ on monolayer WS₂", "family": "amorphous insulators on monolayer channels", "design": {"channel": "WS2", "host": "Ti", "guest": "Hf", "share": 0.2, "nitrogen": 0}, "what": "one periodic stack of amorphous Ti₀.₈Hf₀.₂O₂ and monolayer WS₂, with two interfaces", "formula": "Hf8Ti32W12H8O84S24", "method": "A stack is periodic, with one perfect trigonal prismatic sheet of 12 formula units between the two faces of a film of the insulator. The film was melted and quenched alone by the learned potential PET-MAD, with every mass set to 25 u, and four hydrogens on each face, which extra anions balance (two H₂O in an oxide). Restraints kept it within 21 Å, the anions apart, and each hydrogen on an anion near its face. That potential, with D3's dispersion, laid the sheet on the film and set the stack's height. Then r²SCAN+rVV10 relaxed its atoms for up to about eight steps at Γ, and r²SCAN at one other k-point lined up the sheet and the film's middle by the potentials at their atoms. The insulator's edges are medians over 6 cells of the glass alone, which PET-MAD quenched and r²SCAN relaxed. They are from PBE0 with 1/ε∞ of exact exchange, in one snapshot of PET-MAD's zero-point and 300 K vibrations. The sheet is cut from the 2H crystal, as r²SCAN+rVV10 relaxes that. Its edges are the free sheet's in HSE06, each moved as spin–orbit coupling moves r²SCAN's. The code is our DFT code, but for the crystal, the spin–orbit shifts and the glass's ε∞, which are VASP's.", "check_against_measurements": {"summary": "This method failed its check, against 20 barriers for holes by photoemission on MoS₂ and WS₂ of one or more layers. A change of insulator was 1.31 eV off (root mean square), where 0.5 was allowed and predicting no change gives 1.28. The values were 1.0 eV off, and the worst, one each of TiO₂ and ZnO, 2.5 eV. Three changes of channel on silica were 0.95 eV off, against 0.57. Six conduction edges by internal photoemission were from 0.4 eV too low to 1.4 eV too high. These figures are from before hydrogen was tethered to the anions in the melt. The channel's gap, which the barrier for electrons subtracts, is unchecked, as are the density, the permittivity and the bonds.", "properties": {}}, "caveats": ["The barriers rest on the dipoles of the film's faces, which the potential and the assumed amount of hydrogen set, and the standard errors leave that out. The potential feels no long-range field, and nothing keeps a film unpolarised. So a stack's barriers are for the film's middle, between faces whose own can differ by 2 eV. An insulator that is grown on a sheet may meet it quite differently, and its screening of the sheet's gap isn't included.", "A stack has a gap if r²SCAN gives it over 0.3 eV at its one k-point. The others are averaged in, and the mean is unsound if they are the majority.", "By our own rule, a cell is partly crystallised if its cations' strongest Bragg peak is over half a perfect crystal's. Glassy ones have 0.15 to 0.4 of it, and some lie between.", "The hybrid's gaps of these glasses can miss those of real films by about 2 eV either way. Silica's is 9.9 eV against a measured 8.9 (Afanas'ev and Stesmans, 2000).", "The quick quench leaves defects in some films, such as molecules of water, or silicon with under four anions."], "this_stack": {"electron_barrier_ev": 0.258, "hole_barrier_ev": 2.458, "r2scan_gap_at_one_k_point_ev": 1.811}, "mean_of_all_stacks": {"electron_barrier_ev": 0.194, "hole_barrier_ev": 2.522, "percent_with_a_gap": 100.0}, "partly_crystallised": false, "strongest_bragg_peak_of_the_cations": 0.246, "closest_pair_across_without_hydrogen": {"atoms": "S–O", "angstrom": 2.89}, "hydrogens_on_no_anion": 0, "quench_ps": 14.7, "structure_from_learned_potential": {"lattice_angstrom": [[10.97, 0.0, 0.0], [-5.485, 9.5, 0.0], [0.0, 0.0, 24.617]], "sites_fractional": [["W", 0.1742, 0.6469, 0.0516], ["S", 0.8411, 0.3131, 0.9896], ["S", 0.8416, 0.3149, 0.1167], ["W", 0.341, 0.9805, 0.0524], ["S", 0.0073, 0.6464, 0.9882], ["S", 0.0089, 0.6481, 0.1151], ["W", 0.1751, 0.1469, 0.0529], ["S", 0.8422, 0.8156, 0.9879], ["S", 0.8418, 0.8133, 0.1147], ["W", 0.3418, 0.4802, 0.0515], ["S", 0.0074, 0.1485, 0.9911], ["S", 0.0074, 0.1464, 0.1161], ["W", 0.5083, 0.8136, 0.0517], ["S", 0.1735, 0.4792, 0.9887], ["S", 0.177, 0.4825, 0.1152], ["W", 0.508, 0.3141, 0.0526], ["S", 0.1759, 0.982, 0.9888], ["S", 0.1742, 0.9797, 0.1159], ["W", 0.6759, 0.6472, 0.051], ["S", 0.3406, 0.3125, 0.9889], ["S", 0.3411, 0.3151, 0.1159], ["W", 0.8404, 0.9796, 0.0526], ["S", 0.5082, 0.6472, 0.9878], ["S", 0.51, 0.6467, 0.1136], ["W", 0.6745, 0.1471, 0.0532], ["S", 0.3414, 0.8145, 0.9885], ["S", 0.3408, 0.8123, 0.1147], ["W", 0.841, 0.4804, 0.0524], ["S", 0.5082, 0.1471, 0.9895], ["S", 0.5068, 0.1468, 0.1163], ["W", 0.0085, 0.8142, 0.0515], ["S", 0.6743, 0.4793, 0.9883], ["S", 0.6749, 0.4825, 0.1157], ["W", 0.0076, 0.3148, 0.0533], ["S", 0.6751, 0.9815, 0.989], ["S", 0.6735, 0.9786, 0.1161], ["Ti", 0.0433, 0.2397, 0.2967], ["Ti", 0.8415, 0.1241, 0.7442], ["Ti", 0.5302, 0.3415, 0.665], ["Ti", 0.1487, 0.7007, 0.6914], ["O", 0.5426, 0.503, 0.6393], ["O", 0.8001, 0.6231, 0.4386], ["O", 0.4094, 0.0041, 0.7546], ["O", 0.7091, 0.6969, 0.5595], ["Ti", 0.9507, 0.5131, 0.5488], ["Hf", 0.0537, 0.4034, 0.4461], ["Hf", 0.9198, 0.8259, 0.5414], ["O", 0.9962, 0.9173, 0.2972], ["O", 0.3188, 0.4345, 0.7087], ["Ti", 0.4276, 0.0648, 0.603], ["O", 0.3536, 0.8865, 0.2391], ["O", 0.1348, 0.0741, 0.674], ["O", 0.4413, 0.4737, 0.393], ["Ti", 0.2222, 0.8209, 0.5159], ["Ti", 0.356, 0.3463, 0.4602], ["O", 0.9312, 0.5564, 0.362], ["O", 0.0142, 0.5605, 0.4719], ["O", 0.9603, 0.1905, 0.4852], ["O", 0.0728, 0.0802, 0.8799], ["Ti", 0.2815, 0.8646, 0.3708], ["O", 0.1196, 0.4058, 0.3327], ["O", 0.1162, 0.4268, 0.5275], ["O", 0.0201, 0.0551, 0.395], ["O", 0.8578, 0.1183, 0.318], ["O", 0.8097, 0.2581, 0.7147], ["O", 0.0484, 0.2431, 0.7344], ["Ti", 0.6212, 0.9455, 0.5842], ["O", 0.1129, 0.006, 0.7808], ["O", 0.5548, 0.1514, 0.4469], ["O", 0.2788, 0.3417, 0.814], ["O", 0.8724, 0.3064, 0.4042], ["Ti", 0.0863, 0.2275, 0.5455], ["O", 0.8602, 0.889, 0.477], ["Ti", 0.3064, 0.7065, 0.2578], ["O", 0.9659, 0.6267, 0.6702], ["O", 0.608, 0.6913, 0.4439], ["O", 0.2269, 0.5916, 0.4131], ["O", 0.0835, 0.4962, 0.6999], ["O", 0.2002, 0.3514, 0.4265], ["O", 0.8896, 0.129, 0.8138], ["Ti", 0.7892, 0.3536, 0.3534], ["O", 0.0656, 0.291, 0.2263], ["O", 0.1773, 0.188, 0.3084], ["O", 0.6681, 0.759, 0.6653], ["O", 0.1497, 0.6633, 0.5665], ["Ti", 0.5774, 0.6993, 0.5153], ["O", 0.5534, 0.0608, 0.5429], ["O", 0.0673, 0.241, 0.6221], ["Ti", 0.8829, 0.0334, 0.4406], ["O", 0.5309, 0.9941, 0.6437], ["O", 0.7841, 0.3641, 0.5154], ["O", 0.6364, 0.8955, 0.5113], ["O", 0.7085, 0.9984, 0.4135], ["O", 0.8757, 0.3798, 0.2878], ["Hf", 0.958, 0.7951, 0.7905], ["O", 0.8714, 0.9871, 0.7095], ["O", 0.2662, 0.5166, 0.6212], ["O", 0.6271, 0.3819, 0.3735], ["O", 0.5293, 0.2582, 0.5861], ["O", 0.3569, 0.7326, 0.703], ["O", 0.2782, 0.9736, 0.5581], ["O", 0.9175, 0.3893, 0.6067], ["Ti", 0.8892, 0.4212, 0.6739], ["Ti", 0.4459, 0.453, 0.7801], ["Ti", 0.975, 0.0307, 0.6408], ["O", 0.3983, 0.5387, 0.5137], ["O", 0.8065, 0.8489, 0.8105], ["O", 0.3989, 0.1456, 0.6667], ["O", 0.5012, 0.4837, 0.2471], ["Ti", 0.4798, 0.9223, 0.7149], ["Ti", 0.2909, 0.5074, 0.3705], ["O", 0.2508, 0.259, 0.5222], ["Ti", 0.0134, 0.5659, 0.2884], ["O", 0.617, 0.8821, 0.2919], ["O", 0.8168, 0.7065, 0.7305], ["O", 0.4962, 0.3499, 0.7374], ["Ti", 0.6016, 0.2717, 0.5135], ["O", 0.1365, 0.5753, 0.2326], ["O", 0.3923, 0.6244, 0.311], ["Ti", 0.4862, 0.1947, 0.3849], ["O", 0.0918, 0.8368, 0.3845], ["Hf", 0.5164, 0.9458, 0.4598], ["O", 0.0516, 0.7995, 0.4931], ["Hf", 0.2411, 0.0041, 0.7172], ["O", 0.2478, 0.8748, 0.6595], ["Hf", 0.7753, 0.6443, 0.6438], ["Hf", 0.4501, 0.6211, 0.6657], ["O", 0.7324, 0.7472, 0.2308], ["Ti", 0.7058, 0.8039, 0.7373], ["Ti", 0.848, 0.7477, 0.2814], ["Ti", 0.675, 0.0237, 0.34], ["O", 0.8759, 0.6152, 0.5723], ["O", 0.365, 0.7667, 0.5067], ["O", 0.3397, 0.2024, 0.4164], ["Ti", 0.5632, 0.708, 0.266], ["O", 0.1211, 0.7874, 0.7502], ["O", 0.721, 0.4329, 0.6675], ["O", 0.6264, 0.1656, 0.3379], ["O", 0.9219, 0.6662, 0.8496], ["O", 0.7014, 0.6731, 0.3337], ["O", 0.4665, 0.9002, 0.378], ["O", 0.4494, 0.7074, 0.2146], ["O", 0.3241, 0.0376, 0.3432], ["O", 0.5381, 0.3835, 0.4841], ["O", 0.6435, 0.9474, 0.7473], ["O", 0.1995, 0.7183, 0.319], ["O", 0.9222, 0.6443, 0.2562], ["O", 0.7891, 0.0193, 0.6084], ["Hf", 0.0953, 0.17, 0.8091], ["Ti", 0.2865, 0.5961, 0.5524], ["Ti", 0.6369, 0.5761, 0.3979], ["O", 0.5298, 0.6456, 0.7504], ["O", 0.5637, 0.5016, 0.8373], ["Ti", 0.1286, 0.0266, 0.3473], ["O", 0.3065, 0.9051, 0.4481], ["O", 0.9299, 0.8426, 0.6265], ["O", 0.488, 0.7394, 0.5918], ["O", 0.0193, 0.037, 0.5611], ["Ti", 0.9743, 0.6739, 0.4248], ["Ti", 0.1487, 0.372, 0.6799], ["H", 0.5375, 0.4725, 0.2128], ["H", 0.4363, 0.9392, 0.2171], ["H", 0.0811, 0.3845, 0.2177], ["H", 0.4036, 0.4109, 0.2491], ["H", 0.8212, 0.936, 0.8273], ["H", 0.6639, 0.5448, 0.8421], ["H", 0.9457, 0.6583, 0.8865], ["H", 0.0283, 0.0874, 0.9124]]}, "structure_after_r2scan": {"lattice_angstrom": [[10.97, 0.0, 0.0], [-5.485, 9.5, 0.0], [0.0, 0.0, 24.617]], "sites_fractional": [["W", 0.0953, 0.575, 0.0493], ["S", 0.7619, 0.2413, 0.9863], ["S", 0.7617, 0.2418, 0.1142], ["W", 0.2617, 0.9079, 0.05], ["S", 0.928, 0.5747, 0.9858], ["S", 0.929, 0.5751, 0.1134], ["W", 0.0955, 0.0747, 0.0506], ["S", 0.7619, 0.7418, 0.9857], ["S", 0.7612, 0.7399, 0.1132], ["W", 0.2617, 0.4075, 0.0495], ["S", 0.9267, 0.0741, 0.9881], ["S", 0.9277, 0.0741, 0.1143], ["W", 0.4284, 0.7411, 0.0496], ["S", 0.0945, 0.407, 0.9858], ["S", 0.0959, 0.4096, 0.1131], ["W", 0.4285, 0.2414, 0.0503], ["S", 0.0954, 0.9088, 0.9863], ["S", 0.0947, 0.9072, 0.114], ["W", 0.595, 0.5744, 0.0492], ["S", 0.2626, 0.2409, 0.9867], ["S", 0.262, 0.242, 0.1142], ["W", 0.7605, 0.9067, 0.0503], ["S", 0.428, 0.5743, 0.9855], ["S", 0.428, 0.5734, 0.1127], ["W", 0.5955, 0.0749, 0.0501], ["S", 0.2621, 0.742, 0.9858], ["S", 0.2616, 0.7406, 0.1132], ["W", 0.7618, 0.408, 0.0499], ["S", 0.4286, 0.0749, 0.9864], ["S", 0.4286, 0.0744, 0.1139], ["W", 0.9285, 0.7416, 0.0497], ["S", 0.5948, 0.4069, 0.986], ["S", 0.5957, 0.409, 0.1138], ["W", 0.9281, 0.242, 0.0505], ["S", 0.5952, 0.9082, 0.9862], ["S", 0.5943, 0.9076, 0.1138], ["Ti", 0.0673, 0.2517, 0.2995], ["Ti", 0.8623, 0.1482, 0.7447], ["Ti", 0.5487, 0.3636, 0.6655], ["Ti", 0.1679, 0.7244, 0.6907], ["O", 0.5603, 0.5248, 0.6396], ["O", 0.8217, 0.6393, 0.4395], ["O", 0.4319, 0.0302, 0.7541], ["O", 0.7308, 0.7202, 0.5606], ["Ti", 0.9717, 0.5364, 0.5498], ["Hf", 0.077, 0.4255, 0.4478], ["Hf", 0.9421, 0.8506, 0.5416], ["O", 0.0273, 0.9503, 0.2994], ["O", 0.3381, 0.4575, 0.7102], ["Ti", 0.4483, 0.0874, 0.6029], ["O", 0.3809, 0.8964, 0.2363], ["O", 0.1553, 0.0974, 0.6758], ["O", 0.4616, 0.4894, 0.3938], ["Ti", 0.2412, 0.8415, 0.5153], ["Ti", 0.3729, 0.3574, 0.457], ["O", 0.9587, 0.5752, 0.363], ["O", 0.0412, 0.586, 0.4726], ["O", 0.9838, 0.2129, 0.4863], ["O", 0.0891, 0.1213, 0.8833], ["Ti", 0.3058, 0.88, 0.3694], ["O", 0.1399, 0.4255, 0.3291], ["O", 0.1386, 0.4488, 0.5286], ["O", 0.0479, 0.0755, 0.3974], ["O", 0.8821, 0.1363, 0.3243], ["O", 0.8277, 0.2807, 0.7148], ["O", 0.0678, 0.2659, 0.7354], ["Ti", 0.6401, 0.9653, 0.585], ["O", 0.1321, 0.0271, 0.7826], ["O", 0.576, 0.1701, 0.4473], ["O", 0.299, 0.3647, 0.8138], ["O", 0.8974, 0.3266, 0.4055], ["Ti", 0.1092, 0.2511, 0.5464], ["O", 0.879, 0.913, 0.4781], ["Ti", 0.3343, 0.7173, 0.2563], ["O", 0.985, 0.6497, 0.67], ["O", 0.6299, 0.7098, 0.4441], ["O", 0.2484, 0.6085, 0.4122], ["O", 0.1017, 0.5194, 0.7011], ["O", 0.2174, 0.3673, 0.4244], ["O", 0.907, 0.1495, 0.814], ["Ti", 0.8142, 0.374, 0.3541], ["O", 0.0722, 0.2841, 0.2278], ["O", 0.2131, 0.2176, 0.3129], ["O", 0.6867, 0.7821, 0.6661], ["O", 0.1695, 0.6852, 0.5671], ["Ti", 0.5983, 0.7178, 0.5155], ["O", 0.5739, 0.0807, 0.5428], ["O", 0.0872, 0.2631, 0.6232], ["Ti", 0.9074, 0.0581, 0.4403], ["O", 0.5496, 0.016, 0.6441], ["O", 0.8071, 0.3872, 0.5148], ["O", 0.6537, 0.912, 0.5124], ["O", 0.729, 0.0196, 0.4162], ["O", 0.8927, 0.3989, 0.2878], ["Hf", 0.9776, 0.8153, 0.7901], ["O", 0.8911, 0.0101, 0.7098], ["O", 0.2842, 0.539, 0.623], ["O", 0.6504, 0.401, 0.3734], ["O", 0.5534, 0.2805, 0.5855], ["O", 0.3777, 0.7575, 0.7035], ["O", 0.3, 0.995, 0.5574], ["O", 0.9384, 0.4125, 0.6075], ["Ti", 0.9079, 0.4442, 0.6746], ["Ti", 0.4662, 0.4745, 0.7808], ["Ti", 0.9967, 0.054, 0.6418], ["O", 0.4187, 0.561, 0.5151], ["O", 0.8287, 0.8719, 0.811], ["O", 0.4169, 0.1678, 0.6655], ["O", 0.5365, 0.4992, 0.2545], ["Ti", 0.5022, 0.9461, 0.7159], ["Ti", 0.3096, 0.5218, 0.3694], ["O", 0.2715, 0.2801, 0.5212], ["Ti", 0.0413, 0.5822, 0.2879], ["O", 0.6421, 0.8994, 0.2938], ["O", 0.8385, 0.7309, 0.7299], ["O", 0.5134, 0.3692, 0.7374], ["Ti", 0.6239, 0.2916, 0.5135], ["O", 0.1616, 0.5847, 0.233], ["O", 0.4188, 0.641, 0.3117], ["Ti", 0.5117, 0.2139, 0.3845], ["O", 0.1162, 0.8549, 0.3833], ["Hf", 0.5369, 0.9645, 0.4608], ["O", 0.0718, 0.8232, 0.4926], ["Hf", 0.2612, 0.0259, 0.7182], ["O", 0.264, 0.8978, 0.6589], ["Hf", 0.7941, 0.6674, 0.6439], ["Hf", 0.469, 0.6431, 0.6675], ["O", 0.7674, 0.772, 0.2349], ["Ti", 0.7261, 0.827, 0.7383], ["Ti", 0.884, 0.7754, 0.2852], ["Ti", 0.6968, 0.0404, 0.3418], ["O", 0.8965, 0.6384, 0.5725], ["O", 0.3844, 0.7872, 0.5079], ["O", 0.3529, 0.2114, 0.4143], ["Ti", 0.5944, 0.7255, 0.2682], ["O", 0.1413, 0.8103, 0.7502], ["O", 0.7404, 0.4568, 0.6679], ["O", 0.6484, 0.1835, 0.3399], ["O", 0.9317, 0.6772, 0.8459], ["O", 0.7322, 0.6961, 0.3364], ["O", 0.4896, 0.9159, 0.3791], ["O", 0.4815, 0.7189, 0.2155], ["O", 0.3521, 0.0549, 0.3422], ["O", 0.5555, 0.3971, 0.482], ["O", 0.6643, 0.969, 0.7482], ["O", 0.2267, 0.7341, 0.3179], ["O", 0.9603, 0.6744, 0.2588], ["O", 0.8082, 0.0394, 0.6086], ["Hf", 0.1148, 0.1924, 0.8102], ["Ti", 0.3096, 0.6201, 0.5542], ["Ti", 0.6598, 0.5945, 0.399], ["O", 0.55, 0.6682, 0.7513], ["O", 0.5885, 0.521, 0.8361], ["Ti", 0.1625, 0.0535, 0.3504], ["O", 0.3269, 0.9214, 0.4473], ["O", 0.949, 0.8651, 0.6268], ["O", 0.5051, 0.7596, 0.5933], ["O", 0.041, 0.0601, 0.5621], ["Ti", 0.9975, 0.6941, 0.4245], ["Ti", 0.1681, 0.3957, 0.6809], ["H", 0.5677, 0.4811, 0.2201], ["H", 0.4659, 0.9481, 0.2152], ["H", 0.0926, 0.3778, 0.2167], ["H", 0.4401, 0.4249, 0.2594], ["H", 0.84, 0.9586, 0.8272], ["H", 0.6891, 0.5619, 0.8405], ["H", 0.947, 0.6503, 0.8814], ["H", 0.0208, 0.0965, 0.912]]}, "definitions": "The barrier for holes is the channel's valence edge less the insulator's, and that for electrons is the insulator's conduction edge less the channel's. By our own rule, the glass's valence edge passes over one filled level for every 20 anions, which in oxides usually puts it 0.2 to 0.7 eV under the highest, and with nitrogen can put it further. Its conduction edge passes over up to as many empty levels that are spread over fewer than ten atoms.", "run_times": ["r²SCAN and HSE06 on the channel in our DFT code, 2 runs (3 to 12 atoms): 22 to 28 s each on 16 vCPUs (AMD EPYC, Intel Xeon).", "melt, quench and vibrations of the glass with PET-MAD, 6 runs (105 atoms): 1,801 to 2,863 s each on 4 vCPUs (AMD EPYC).", "r²SCAN relaxation of the glass in our DFT code, 6 runs (105 atoms): 238 to 705 s each on 16 vCPUs (AMD EPYC, Intel Xeon).", "levels of the glass in our DFT code, once with HSE06 and twice with dielectric-dependent PBE0, 6 runs (105 atoms): 349 to 1,155 s each on 16 vCPUs (AMD EPYC, Intel Xeon).", "melt and quench of the film with PET-MAD, 16 runs (132 atoms): 1,575 to 3,360 s each on 4 vCPUs (AMD EPYC).", "relaxation of the sheet on the film with PET-MAD and D3, 16 runs (168 atoms): 406 to 713 s each on 4 vCPUs (AMD EPYC).", "r²SCAN+rVV10 relaxation of the stack in our DFT code, 16 runs (168 atoms): 66 to 275 s each on 16 vCPUs (AMD EPYC, Intel Xeon)."]}